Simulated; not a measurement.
{"formula": "VOF", "space_group": "P2/m", "property": "Bader charges", "method": {"name": "r²SCAN+U (U = 1 eV on V), with Bader's analysis of the density", "program": "our DFT code", "known_error": "In our tests on over 100 crystals, our DFT code's and VASP's mean charges of an element differed by 0.01 e in the median, and by about 0.3 e at most, in perchlorates, where our DFT code's match a calculation with all the electrons."}, "notes": ["Sites are numbered by element in the order of the structure's list, and are given only where an element's atoms differ by 0.05 e or more.", "A Bader charge is not an oxidation state: in a salt it's usually smaller, and in an alloy it also counts how the atoms share the space.", "Our own script averages the atoms' charges, and gives any maximum of the density on a bond between two like atoms of a non-metal or metalloid to those atoms.", "The remaining notes are on the crystal's structure and ground state.", "In our tests on oxides, the gap in r²SCAN with a U missed measured ones by 0.5 eV on average, and was about as often too wide as too narrow.", "r²SCAN+U can choose the wrong magnetic order, or give one to a crystal that really has none."], "structure": {"cell": {"a": 4.645, "b": 3.043, "c": 13.979, "beta": 91.5}, "sites": [["V", "1a", 0, 0, 0], ["V", "1h", 0.5, 0.5, 0.5], ["V", "2m", 0.0261, 0, 0.333], ["V", "2n", 0.43, 0.5, 0.8328], ["O", "2m", 0.2627, 0, 0.7667], ["O", "2m", 0.3121, 0, 0.433], ["O", "2n", 0.1888, 0.5, 0.9359], ["F", "2m", 0.3153, 0, 0.1063], ["F", "2n", 0.1806, 0.5, 0.6012], ["F", "2n", 0.2314, 0.5, 0.2664]], "relaxed_in": "r²SCAN+U (U = 1 eV on V)", "starting_structure": "a calculated one from the Materials Project"}, "values": {"mean_charges_e": {"V": 2.0, "O": -1.22, "F": -0.78}, "charges_of_unlike_sites_e": {"V1": 2.04, "V2": 2.04, "V3": 1.97, "V4": 1.99}, "mean_basin_volumes_Å3": {"V": 8.1, "O": 13.0, "F": 11.8}}, "ground_state": {"method": "r²SCAN+U", "program": "our DFT code", "energy_above_hull_meV_per_atom": 44, "magnetic_order": "ferromagnetic"}, "notes_on_the_results": {"notes": ["The remaining notes are on the crystal's structure and ground state.", "The crystal lies 44 meV per atom above another structure of this formula, one from our own calculations in space group Pmn2_1."]}, "run_times": {"this_property": ["Our DFT code, r²SCAN+U single point with Bader charges (18 atoms, 192 k-points, spin-polarised): 61 s on 16 vCPUs (Intel Xeon)."]}}